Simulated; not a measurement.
{"formula": "BaAgAmS3", "space_group": "C2/m", "property": "magnetic ground state among collinear orders", "method": {"name": "r²SCAN+rVV10", "program": "dft", "known_error": "On compounds of Ce, Yb and the actinides in our tests, it told rightly whether a magnet has a net moment or is an antiferromagnet in 29 of 41, and gave moments to 30 of 43 that have no magnetic order."}, "notes": ["The moments are spins alone, and a site's is that within a sphere whose radius is about 0.4 of its atom's shortest bond.", "A label such as S2 counts that element's sites, in the structure's order.", "The values with spin–orbit coupling rest on a further run, with no atom moved and the spins started along c. All the others leave it out.", "The polarisation is averaged over about 0.1 eV.", "Nearly all the compounds of Am from which the hull is built are copies of like elements' compounds, so a missing competing phase is likelier than usual.", "A partly filled 5f shell has several states in r²SCAN, and a calculation can end in one that is up to 0.1 eV per atom above the lowest, with another gap and another ranking of the magnetic orders. In our tests against measurement, r²SCAN bound trivalent americium too weakly, by about 0.8 eV for each Am atom, and tetravalent by 0.4. So it can make americium divalent where it really isn't.", "The moments on americium are the spins alone, without the orbital moment. In trivalent americium, the usual kind, the orbital moment cancels the spin, so americium may really have no moment.", "r²SCAN+rVV10 can give a metal moments that are too large, or that the real one lacks, and can choose the wrong order."], "caution": "Some of these results are doubtful; see the notes after them.", "structure": {"cell": {"a": 17.506, "b": 4.127, "c": 8.537, "beta": 104.11}, "sites": [["Ag", "4i", 0.0144, 0, 0.7051], ["Ba", "4i", 0.365, 0, 0.9328], ["Am", "4i", 0.3367, 0, 0.4183], ["S", "2a", 0, 0, 0], ["S", "2d", 0, 0.5, 0.5], ["S", "4i", 0.1731, 0, 0.3647], ["S", "4i", 0.1745, 0, 0.807]], "relaxed_in": "r²SCAN+rVV10", "starting_structure": "a guess, made by putting other elements into another crystal's structure, with its cell estimated from like compounds, by learned potentials and a fit to DFT's volumes"}, "values": {"magnetic_order": "ferromagnetic", "kind_of_order_is_decided_in_this_method": false, "net_moment_μB_per_formula_unit": 6.0, "magnetisation_T": 0.47, "site_moments_μB": {"Am": 5.89, "S2": -0.1, "S3": -0.12, "S4": -0.08}, "spin_polarisation_at_fermi_level_percent": 100, "whole_band_gap_of_the_insulating_spin_eV": 1.69, "with_spin_orbit": {"sizes_of_spin_moments_μB": {"Am": 5.66}, "net_spin_moment_μB_per_formula_unit": 5.84}, "without_it_on_the_same_k_points": {"sizes_of_spin_moments_μB": {"Am": 5.89}, "net_spin_moment_μB_per_formula_unit": 6.0}, "list_of_orders": [{"order": "parallel spins", "energy_meV_per_magnetic_atom": 0}, {"order": "spins opposed in none of the Am–Am pairs at 4.18 Å, none at 5.54 Å and all at 7.34 Å", "energy_meV_per_magnetic_atom": 1.0}, {"order": "spins opposed in none of the Am–Am pairs at 4.18 Å, half at 5.54 Å and all at 7.34 Å", "energy_meV_per_magnetic_atom": 16.2}, {"order": "spins opposed in none of the Am–Am pairs at 4.18 Å, all at 5.54 Å and none at 7.34 Å", "energy_meV_per_magnetic_atom": 29}]}, "ground_state": {"method": "r²SCAN+rVV10", "program": "dft", "energy_above_hull_meV_per_atom": 21}, "notes_on_the_results": {"notes": ["By their coarse meshes of k-points, the list's energies can be several meV off.", "The crystal lies 21 meV per atom above another structure of this formula, one built by analogy with a form of BaNdAgS₃, in space group Cmcm.", "The magnetic order is undecided, since the lowest states are too close to rank with confidence. One of them has opposed spins and no net moment, and the values are for another. The pairs that S bridges at over 140° are Am–S–Am at 5.54 Å (180°).", "This is the lowest state found from 11 collinear starts. The list's distances and energies, per Am, are from rougher runs with fewer k-points, on the structure relaxed from parallel spins. With the full k-points, and relaxed only where that promised a gain, the best other state lies 1.8 meV per Am higher. The list leaves out further states, from +30 up.", "It is a half-metal, with its gap in the minority spin. r²SCAN puts the filled 5f levels of americium too high and the empty ones too low, which can close a gap, and then makes its magnetic order and spin polarisation unreliable.", "Spin–orbit coupling takes the ground state's density of states at the Fermi level from 0.36 to 0.44 per eV per atom."]}}